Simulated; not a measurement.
{"formula": "La4Zn3Si5", "space_group": "P-6m2", "property": "plasma frequency and Fermi velocity", "method": {"name": "r²SCAN", "program": "The DFT code and BoltzTraP2 26.3.1", "known_error": "In our tests on 28 metals, its plasma frequencies missed the measured ones by 13% in the median and were mostly too high, most of all in the magnets Fe and FeSn, at 1.7 and 2.6 times the measured."}, "notes": ["BoltzTraP2 interpolated the bands from 480 irreducible k-points. The sums over the Fermi surface are at 300 K, without spin–orbit coupling. The plasma frequency is Drude's, unscreened. All electrons are taken to have one mean free path λ, which isn't calculated. Correlations that make electrons heavier are left out."], "structure": {"cell": {"a": 4.189, "c": 17.567}, "sites": [["La", "2g", 0, 0, 0.1265], ["La", "2g", 0, 0, 0.3797], ["Zn", "1c", "1/3", "2/3", 0], ["Zn", "2i", "2/3", "1/3", 0.2511], ["Si", "1d", "1/3", "2/3", 0.5], ["Si", "1e", "2/3", "1/3", 0], ["Si", "1f", "2/3", "1/3", 0.5], ["Si", "2h", "1/3", "2/3", 0.2504]], "relaxed_in": "r²SCAN", "starting_structure": "a calculated one, made by putting other elements into a structure from the Materials Project or the Crystallography Open Database and relaxing it with the learned potential PET-OMat"}, "values": {"plasma_frequency_eV": 2.91, "rms_fermi_velocity_1e5_m_per_s": 3.76, "resistivity_times_mean_free_path_1e-16_ohm_m2": 23.6, "lowest_plasma_frequency_eV": 1.8, "highest_plasma_frequency_eV": 3.33, "resistivity_times_mean_free_path_along_best_axis_1e-16_ohm_m2": 18.4, "resistivity_times_mean_free_path_along_worst_axis_1e-16_ohm_m2": 54.0}, "ground_state": {"method": "r²SCAN", "program": "dft", "energy_above_hull_meV_per_atom": 19, "magnetic_order": "none"}, "notes_on_the_results": {"notes": ["The plasma frequency is 3.33 eV in the ab plane and 1.80 along c, with a root mean square of 2.91. On their own k-mesh, these sums have 0.51 states per eV and atom at the Fermi level.", "The resistivity times λ is 18.4 × 10⁻¹⁶ Ω m² in the ab plane and 54.0 along c, with a harmonic mean of 23.6."]}, "run_times": {"this_property": ["r²SCAN single point with band energies (12 atoms, 300 k-points, bands at 32 k-points): 32 s on 4 vCPUs (AMD EPYC).", "r²SCAN single point with band energies, 6 runs (12 atoms, 300 k-points): from 17 s (bands at 90 k-points) to 44 s (bands at 320 k-points) on 16 vCPUs (AMD EPYC), summing to 3.7 min.", "BoltzTraP2, band interpolation and Boltzmann transport, 4 runs (12 atoms): from 4 s (7 bands, 32 irreducible k-points) to 5 s (8 bands, 480 irreducible k-points) on 4 vCPUs (AMD EPYC), summing to 17 s.", "Together these used 62 vCPU-minutes."]}}